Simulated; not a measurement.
{"case": "Y in place of Ni at the interface of NiSi(001) on Si(001)", "method": "The results below are calculated by density functional theory, and not measured. Each follows the name of its functional. The learned potential PET-MAD relaxed 265 starting structures. From its lowest, undistorted sites and displacements of the best, r²SCAN in our DFT code (PAW, 500 eV, Gaussian smearing of 0.1 eV) relaxed 26 to 0.02 eV/Å on a shifted 3×2 k-mesh, and gave the listed sites' values on 5×4. The slab has a dipole correction. Its two ends are held, at the distance that PET-MAD's relaxation or else the clean cell gave, unless r²SCAN's stress across it was over 0.3 GPa and so reset that. HSE06, also in our DFT code, ran on the whole cell at r²SCAN's structures. Its value is its difference from r²SCAN on 3×2, added to r²SCAN's. Taking that on 2×2 instead moves the energies and shifts that are given by up to 0.05 eV. For 2 of HSE06's sites our DFT code warned that a state with a gap or unpaired electrons might lie lower, which wasn't pursued. Band edges are the bulk crystal's in the same functional, placed in the cell by the potential at its atoms. For the lower density, only each region's lowest site, and any undistorted rival of a distorted one, were relaxed again by r²SCAN in a wider cell, with spin where they had it and values on 2×3. The meshes leave a change of under about 0.03 eV between the densities unresolved. A site has spin only where a moment is given. Nothing has spin–orbit coupling.", "check_against_measurements": "This method failed its check against measurements: r²SCAN missed 14 segregation and partition energies at silicides and germanides by 0.46 eV (root mean square), against 0.28 eV for guessing zero, though nearly all of those rest on one study each and about half weren't at equilibrium. Its shifts at the lowest site missed 22 measured changes in the effective barrier, mostly at unknown densities of dopant, by 0.26 eV, against 0.29 eV for guessing no change, and had the right sign for only 11 of the 15 that were 0.1 eV or more. No measurement tested the segregation energy from the semiconductor's interior, which site is lowest, the barriers themselves, or any value in HSE06 or at the lower density.", "numerical_checks": "In 24 cases at contacts, r²SCAN single points in VASP came within 0.08 eV of our DFT code's for one segregation energy each and any shift, and a finer k-mesh moved those by up to 0.04 eV. A longer search found no lower site for that energy but for a form of Se in Si that only a dense sheet can take. A slab thinner by a fifth moved four dopants' energies at one contact by up to 0.07 eV from the semiconductor's interior and 0.13 eV from the metal's.", "limits": "This is one ordered interface at 0 K, with one dopant atom in each cell. It has no steps, dislocations, vacancies, clusters or second phases, which can dominate a real sample, and nothing tests whether so much of the dopant would dissolve.", "interface": "Calculated figures here are r²SCAN's, unless another method is named. NiSi (MnP type, space group Pnma, with a = 5.11, b = 3.35 and c = 5.57 Å before straining) is laid with its (001) face on Si(001), and its [2 1 0] direction along the semiconductor's [0 1 0]. The semiconductor has r²SCAN's own lattice, and the contact is strained to fit it, by +1.3% along that direction and +2.7% across it, with a shear strain of 0.5%. That leaves it under a mean tension of 3.5 GPa, which a relaxed film lacks. That stress lowers a dopant's energy inside the contact by about 0.11 eV for each 5 Å³ that it adds, and does the opposite for one that shrinks the crystal. This orientation was picked because it fits a small cell, and needn't be the one in which a real film grows. The Si ends in a plane of 5 Si (a whole one has 6), with 1 bond between those atoms. The next plane has 1 Ni, and the one over it 6 Si. At the interface, 1 Si and 1 Ni lie off the contact's own sites, and are counted with it. The bonds from the semiconductor to the contact, up to 1.2 times the sum of the covalent radii, are 8 Si–Ni of 2.30 to 2.79 Å and 7 Si–Si of 2.32 to 2.61 Å. The slab has 30 Å of the semiconductor under 17 Å of the contact. The contact's far face is held on the strained crystal's sites, and is bare. Hydrogen closes every bond of the semiconductor's far face. The learned potential PET-MAD searched over where each crystal ends and how the two lie, with single atoms of Ni and Si added or removed, and r²SCAN relaxed 10 of its lowest structures. The lowest of those was taken. Short anneals with that potential then found no lower arrangement of the same atoms, and in r²SCAN another is only 0.07 eV higher. The search may have missed a lower structure, and kept only abrupt ones, so any mixing or further reaction of the two crystals is left out. The structure wasn't compared with a measured one.", "definitions": "The segregation energy is that of the cell with Y on the lowest site found at the interface, less that with it on the lowest found in one side's interior, both in place of Ni. It is negative where the dopant prefers the interface, which reaches from about 3.4 Å under the boundary to 3.7 Å over it. The boundary is the height at which Si, below, meets NiSi. The energies in sites count from that lowest site at the interface. Every cell is neutral and has one dopant, so in an interior too the dopants form a sheet. Its carriers can pass to the other side, 1 to 2 nm away, so that reference isn't a bulk crystal's at a set Fermi level. The shift is the doped cell's barrier for electrons less the clean cell's, from the electrostatic potential at the deep atoms of each side, so that it includes any band bending in the first 1 to 2 nm. The barrier for holes changes by as much the other way. A barrier lies between the Fermi level and a band edge of bulk Si, and is negative where the Fermi level is in that band. Y was also tried in place of Si or as an interstitial, with DFT only where the potential put that near the lowest. Sites that replace different atoms are compared at the chemical potentials that the crystals Si and NiSi set.", "warnings": ["In r²SCAN the fit leaves NiSi under a mean tension of 3.5 GPa, which can move a misfitting dopant's energy there by tenths of an eV from a relaxed film's.", "Some of these results are doubtful; see the notes after them."], "dopant_density_in_1e14_per_cm2": 1.12, "segregation_energy_eV": {"from the interior of NiSi": {"r2SCAN": -3.1, "HSE06": -3.52}}, "electron_barrier_shift_eV": {"r2SCAN": -0.24, "HSE06": -0.28}, "lowest_site_at_the_interface": {"relaxed_in": "r2SCAN", "place": "the interface", "sort": "in place of Ni", "height_over_the_boundary_A": 0.5, "neighbours": "9 Si at 2.84 to 3.25 Å and 3 Ni at 2.91 to 3.05 Å", "replaces_atom": 159, "moved_off_that_site_A": 2.0}, "barriers_eV": {"r2SCAN": {"clean": {"for electrons": 0.67, "for holes": 0.11}, "doped": {"for electrons": 0.43, "for holes": 0.35}}, "HSE06": {"clean": {"for electrons": 0.9, "for holes": 0.25}, "doped": {"for electrons": 0.62, "for holes": 0.53}}}, "at_a_lower_density_in_r2SCAN": {"dopant_density_in_1e14_per_cm2": 0.56, "segregation_energy_eV": {"from the interior of NiSi": -3.17}, "electron_barrier_shift_eV": -0.11, "neighbours_at_the_interface": "9 Si at 2.83 to 3.24 Å and 3 Ni at 2.93 to 3.04 Å"}, "over_all_sorts_of_site_in_r2SCAN": {"lowest_sort": {"at the interface": "in place of Ni", "inside Si": "in place of Si", "inside NiSi": "in place of Si"}, "segregation_energy_eV": {"from the interior of Si": -4.36, "from the interior of NiSi": -2.73}, "electron_barrier_shift_eV": -0.24}, "sites": [{"relaxed_in": "r2SCAN", "place": "the interior of Si", "sort": "in place of Si", "height_over_the_boundary_A": -13.8, "neighbours": "6 Si at 2.70 to 3.33 Å", "replaces_atom": 74, "moved_off_that_site_A": 0.8, "largest_move_of_another_atom_A": 1.0, "moment_muB": {"r2SCAN": 1.0}, "counts_as_the_interface": false, "energy_eV": {"r2SCAN": 4.36}, "raises_the_upper_ends_levels_against_the_lowers_by_eV": {"r2SCAN": 0.14}}, {"relaxed_in": "r2SCAN", "place": "the interface", "sort": "in place of Ni", "height_over_the_boundary_A": 0.5, "neighbours": "9 Si at 2.84 to 3.25 Å and 3 Ni at 2.91 to 3.05 Å", "replaces_atom": 159, "moved_off_that_site_A": 2.0, "counts_as_the_interface": true, "energy_eV": {"r2SCAN": 0.0, "HSE06": 0.0}, "electron_barrier_shift_eV": {"r2SCAN": -0.24, "HSE06": -0.28}}, {"relaxed_in": "r2SCAN", "place": "the second atomic layer of NiSi", "sort": "in place of Si", "height_over_the_boundary_A": 1.0, "neighbours": "5 Ni at 2.72 to 3.11 Å and 8 Si at 2.89 to 3.12 Å", "replaces_atom": 185, "moved_off_that_site_A": 0.8, "largest_move_of_another_atom_A": 0.7, "counts_as_the_interface": true, "energy_eV": {"r2SCAN": 0.13}, "electron_barrier_shift_eV": {"r2SCAN": -0.14}}, {"relaxed_in": "r2SCAN", "place": "the fourth atomic layer of NiSi", "sort": "in place of Ni", "height_over_the_boundary_A": 1.3, "neighbours": "4 Ni at 2.78 to 3.32 Å and 9 Si at 2.86 to 3.22 Å", "replaces_atom": 184, "moved_off_that_site_A": 1.2, "largest_move_of_another_atom_A": 1.1, "counts_as_the_interface": true, "energy_eV": {"r2SCAN": 0.36}, "electron_barrier_shift_eV": {"r2SCAN": -0.19}}, {"relaxed_in": "r2SCAN", "place": "the fourth atomic layer of NiSi", "sort": "in place of Ni", "height_over_the_boundary_A": 1.5, "neighbours": "5 Ni at 2.77 to 3.33 Å and 8 Si at 2.80 to 3.33 Å", "replaces_atom": 152, "moved_off_that_site_A": 1.3, "largest_move_of_another_atom_A": 1.7, "counts_as_the_interface": true, "energy_eV": {"r2SCAN": 0.42}, "electron_barrier_shift_eV": {"r2SCAN": -0.16}}, {"relaxed_in": "r2SCAN", "place": "the fourth atomic layer of NiSi", "sort": "in place of Ni", "height_over_the_boundary_A": 1.6, "neighbours": "5 Ni at 2.72 to 3.41 Å and 8 Si at 2.80 to 3.28 Å", "replaces_atom": 152, "moved_off_that_site_A": 1.2, "largest_move_of_another_atom_A": 1.5, "counts_as_the_interface": true, "energy_eV": {"r2SCAN": 0.33}, "electron_barrier_shift_eV": {"r2SCAN": -0.07}}, {"relaxed_in": "r2SCAN", "place": "the interior of NiSi", "sort": "in place of Ni", "height_over_the_boundary_A": 6.8, "neighbours": "8 Ni at 2.69 to 3.51 Å and 9 Si at 2.71 to 3.43 Å", "replaces_atom": 224, "moved_off_that_site_A": 0.7, "largest_move_of_another_atom_A": 1.6, "counts_as_the_interface": false, "energy_eV": {"r2SCAN": 3.1, "HSE06": 3.52}}, {"relaxed_in": "r2SCAN", "place": "the interior of NiSi", "sort": "in place of Si", "height_over_the_boundary_A": 8.3, "neighbours": "7 Ni at 2.52 to 3.04 Å and 7 Si at 2.88 to 3.40 Å", "replaces_atom": 243, "counts_as_the_interface": false, "energy_eV": {"r2SCAN": 2.73}}, {"relaxed_in": "r2SCAN", "place": "the interior of NiSi", "sort": "in place of Si", "height_over_the_boundary_A": 8.3, "neighbours": "7 Ni at 2.53 to 3.02 Å and 8 Si at 2.90 to 3.42 Å", "replaces_atom": 259, "counts_as_the_interface": false, "energy_eV": {"r2SCAN": 2.83}}], "change_in_an_electrons_potential_energy": {"about": "In r²SCAN, with the dopant on that lowest site: the median over the other atoms in slices of 4 Å, against the deep atoms of Si.", "height_over_the_boundary_A": [-29, -26, -22, -18, -14, -10, -5, -2, 2, 6, 10, 14, 16], "eV": [0.0, 0.0, 0.0, 0.0, 0.0, -0.01, -0.01, 0.03, 0.2, 0.23, 0.24, 0.24, 0.24]}, "structures": {"about": "Cartesian positions in Å, both relaxed in r²SCAN. The doped one has the lowest site at the interface, and began from PET-MAD's relaxed structure. Atoms count from 1.", "cell": [[3.8496, 7.6993, 0.0], [-7.6993, 7.6993, 0.0], [0.0, 0.0, 60.9708]], "boundary_z": 37.75, "held_atoms": [1, 2, 9, 10, 17, 18, 25, 26, 33, 34, 41, 42, 49, 50, 51, 52, 53, 54, 55, 56, 57, 58, 59, 60, 204, 205, 206, 207, 220, 221, 222, 223, 236, 237, 238, 239, 252, 253, 254, 255, 268, 269, 270, 271], "clean": ["Si 3.535 7.681 7.873", "Si 0.033 1.907 9.158", "Si -5.745 5.756 10.518", "Si -5.783 7.681 11.877", "Si -0.008 11.530 13.237", "Si -3.854 5.755 14.597", "Si 1.920 9.605 15.958", "Si -1.929 3.830 17.319", "Si -0.315 3.832 7.873", "Si 0.033 5.756 9.159", "Si -5.746 9.605 10.518", "Si 1.917 3.831 11.877", "Si -3.858 7.680 13.237", "Si -3.854 9.605 14.598", "Si -1.929 5.755 15.958", "Si -1.929 7.679 17.318", "Si -0.315 7.681 7.873", "Si 0.033 9.606 9.159", "Si 1.954 5.756 10.518", "Si 1.917 7.681 11.877", "Si -3.858 11.530 13.237", "Si -3.854 13.454 14.597", "Si -1.929 9.605 15.958", "Si -1.929 11.529 17.319", "Si -0.315 11.531 7.873", "Si -3.817 5.756 9.159", "Si -1.896 1.906 10.518", "Si -1.933 3.831 11.877", "Si 3.842 7.680 13.237", "Si -0.005 1.906 14.597", "Si -1.930 13.454 15.958", "Si -5.779 7.679 17.318", "Si -4.165 7.681 7.873", "Si -3.817 9.606 9.159", "Si -1.896 5.756 10.518", "Si -1.933 7.681 11.877", "Si -0.008 3.831 13.237", "Si -0.005 5.755 14.597", "Si -5.779 9.605 15.958", "Si -5.779 11.529 17.319", "Si -4.164 11.531 7.873", "Si -3.816 13.456 9.159", "Si -1.896 9.605 10.518", "Si -1.933 11.530 11.877", "Si -0.008 7.680 13.237", "Si -0.005 9.605 14.598", "Si 1.920 5.755 15.958", "Si 1.920 7.679 17.318", "H 2.062 7.680 7.670", "H -7.448 7.681 6.500", "H 0.252 3.832 6.500", "H -1.788 3.831 7.670", "H -1.788 7.683 7.670", "H 0.252 7.680 6.501", "H -1.788 11.531 7.670", "H -3.599 3.832 6.500", "H -5.638 7.681 7.670", "H -3.597 7.682 6.500", "H -5.637 11.531 7.671", "H -3.597 11.531 6.501", "Si -3.854 15.378 18.679", "Si -0.004 1.904 20.039", "Si -1.928 13.454 21.402", "Si -5.778 7.680 22.763", "Si -0.003 11.527 24.118", "Si -3.856 5.751 25.477", "Si 1.924 9.603 26.849", "Si -1.931 3.830 28.212", "Si -3.853 15.369 29.562", "Si -0.005 3.830 18.680", "Si -0.004 5.755 20.040", "Si -5.779 9.603 21.399", "Si -5.778 11.527 22.759", "Si -3.853 7.681 24.125", "Si -3.852 9.607 25.487", "Si -1.932 5.746 26.836", "Si -1.925 7.673 28.185", "Si -0.009 3.836 29.577", "Si -0.004 7.679 18.678", "Si -0.004 9.603 20.039", "Si 1.921 5.755 21.402", "Si 1.921 7.679 22.764", "Si -3.852 11.526 24.119", "Si -3.852 13.449 25.479", "Si -1.923 9.611 26.846", "Si -1.925 11.536 28.213", "Si -0.003 7.657 29.543", "Si -0.004 11.529 18.680", "Si -3.854 5.755 20.040", "Si 1.921 9.602 21.400", "Si -1.928 3.829 22.758", "Si -3.853 15.379 24.125", "Si -0.003 1.907 25.485", "Si -1.929 13.452 26.841", "Si -5.780 7.679 28.197", "Si -0.003 11.531 29.582", "Si -3.854 7.679 18.678", "Si -3.854 9.603 20.039", "Si -1.929 5.756 21.401", "Si -1.928 7.680 22.763", "Si -0.004 3.827 24.118", "Si -0.004 5.748 25.481", "Si -5.779 9.610 26.848", "Si -5.777 11.531 28.218", "Si -3.848 7.685 29.541", "Si -3.854 11.529 18.680", "Si -3.853 13.454 20.041", "Si -1.929 9.602 21.399", "Si -1.928 11.526 22.758", "Si -0.003 7.679 24.126", "Si 0.000 9.606 25.484", "Si 1.923 5.744 26.839", "Si 1.926 7.666 28.195", "Si -3.847 11.535 29.580", "Si -0.022 1.896 30.914", "Si -5.741 5.768 32.292", "Si -5.772 7.706 33.649", "Si 0.009 11.466 35.071", "Si -4.063 5.712 36.398", "Si -1.727 1.905 37.974", "Si -0.002 5.762 30.946", "Si -5.784 9.593 32.247", "Si -5.773 11.502 33.606", "Si -3.907 7.696 35.088", "Si -3.691 9.689 36.354", "Si -2.002 5.783 37.556", "Si -0.018 9.568 30.900", "Si 1.926 5.772 32.310", "Si 1.911 7.706 33.685", "Si -3.771 11.503 34.866", "Si -3.848 13.397 36.214", "Si -2.267 7.785 38.707", "Si -3.834 5.784 30.920", "Si 1.890 9.587 32.263", "Si -1.997 3.822 33.589", "Si 0.010 0.012 35.015", "Si 0.012 1.956 36.363", "Si -2.168 13.195 37.837", "Si -3.844 9.594 30.916", "Si -1.930 5.791 32.313", "Si -1.928 7.685 33.750", "Si -0.072 3.782 34.877", "Si -0.032 5.691 36.228", "Si -5.747 10.341 37.471", "Si -3.840 13.460 30.950", "Si -1.921 9.555 32.285", "Si -1.840 11.497 33.589", "Si 0.027 7.764 35.120", "Si 0.037 9.645 36.636", "Si 1.928 5.040 37.331", "Ni -5.861 9.662 39.691", "Ni 0.779 4.334 40.373", "Si -3.802 9.717 38.960", "Si -4.628 11.447 40.749", "Ni -2.969 8.458 42.410", "Ni -4.143 10.689 43.003", "Si -5.232 9.022 41.822", "Si 1.263 3.597 43.589", "Ni -0.466 6.515 39.768", "Ni -1.244 9.086 40.318", "Si 1.891 6.129 39.381", "Si 0.825 8.195 40.809", "Ni 2.346 5.218 42.394", "Ni 1.210 7.523 43.044", "Si 0.089 5.824 41.917", "Si -1.030 8.241 43.635", "Ni -2.566 11.567 39.612", "Ni -3.786 13.638 40.447", "Si -0.415 10.983 39.132", "Si -5.179 5.426 40.746", "Ni 0.052 9.830 42.382", "Ni -1.050 12.223 43.012", "Si -2.165 10.650 41.739", "Si -3.324 12.884 43.521", "Ni 2.879 8.185 39.696", "Ni -2.376 2.676 40.278", "Si -6.408 7.429 39.241", "Si -0.033 2.162 40.918", "Ni -6.016 6.835 42.350", "Ni 0.485 1.402 43.096", "Si 3.219 7.462 41.904", "Si -1.842 2.031 43.618", "Ni -3.042 5.229 39.689", "Ni -4.279 7.652 40.189", "Si -1.078 4.114 39.054", "Si -2.252 6.872 41.066", "Ni -0.762 3.649 42.432", "Ni -1.870 5.993 43.142", "Si -2.930 4.332 41.829", "Si -4.090 6.748 43.606", "Ni -1.899 9.864 37.856", "Ni -5.660 9.812 45.120", "Ni 0.883 4.401 45.786", "Si -3.396 9.184 44.576", "Si -4.540 11.441 46.317", "Ni -2.997 8.345 47.832", "Ni -5.662 9.812 50.557", "Ni 0.883 4.413 51.214", "Ni -4.153 10.652 48.504", "Si -3.394 9.131 50.017", "Si -5.266 9.025 47.302", "Si 1.271 3.621 49.037", "Si -4.553 11.446 51.802", "Ni -3.007 8.348 53.259", "Ni -4.162 10.658 53.937", "Si -5.272 9.029 52.725", "Si 1.272 3.640 54.471", "Ni -0.269 6.713 45.117", "Ni -1.424 9.052 45.796", "Si 1.985 6.023 44.569", "Si 0.834 8.346 46.332", "Ni 2.389 5.254 47.828", "Ni -0.272 6.728 50.559", "Ni -1.425 9.032 51.223", "Ni 1.233 7.555 48.509", "Si 1.997 6.041 50.020", "Si 0.123 5.926 47.297", "Si -1.034 8.247 49.049", "Si 0.834 8.366 51.802", "Ni 2.382 5.269 53.259", "Ni 1.227 7.579 53.937", "Si 0.117 5.949 52.725", "Si -1.038 8.259 54.471", "Ni -2.580 11.380 45.085", "Ni -3.731 13.657 45.746", "Si -0.329 10.685 44.543", "Si -1.472 12.988 46.323", "Ni 0.073 9.875 47.836", "Ni -2.580 11.353 50.559", "Ni -3.732 13.654 51.218", "Ni -1.078 12.191 48.509", "Si -0.315 10.665 50.019", "Si -2.190 10.575 47.287", "Si -3.342 12.871 49.044", "Si -1.473 12.986 51.803", "Ni 0.073 9.888 53.259", "Ni -1.082 12.198 53.937", "Si -2.192 10.569 52.725", "Si -3.347 12.879 54.471", "Ni 2.803 8.238 45.111", "Ni -2.222 2.855 45.793", "Si -6.454 7.588 44.573", "Si 0.059 2.181 46.320", "Ni -6.080 6.805 47.826", "Ni 2.806 8.269 50.560", "Ni -2.194 2.874 51.222", "Ni 0.459 1.401 48.505", "Si -6.474 7.587 50.016", "Si 3.204 7.461 47.295", "Si -1.810 2.081 49.048", "Si 0.065 2.207 51.802", "Ni -6.087 6.809 53.259", "Ni 0.458 1.419 53.937", "Si 3.197 7.489 52.725", "Si -1.807 2.100 54.471", "Ni -3.364 5.193 45.120", "Ni -4.494 7.520 45.782", "Si -1.099 4.472 44.618", "Si -2.240 6.822 46.326", "Ni -0.705 3.707 47.825", "Ni -3.352 5.193 50.558", "Ni -4.503 7.495 51.216", "Ni -1.845 6.022 48.505", "Si -1.086 4.501 50.016", "Si -2.967 4.398 47.293", "Si -4.109 6.712 49.042", "Si -2.245 6.828 51.801", "Ni -0.697 3.729 53.259", "Ni -1.852 6.039 53.937", "Si -2.962 4.410 52.725", "Si -4.117 6.719 54.471"], "doped": ["Si 3.535 7.681 7.822", "Si 0.033 1.907 9.107", "Si -5.746 5.758 10.467", "Si -5.788 7.683 11.825", "Si -0.015 11.533 13.185", "Si -3.864 5.759 14.545", "Si 1.909 9.610 15.905", "Si -1.944 3.836 17.266", "Si -0.315 3.832 7.821", "Si 0.033 5.756 9.108", "Si -5.747 9.607 10.466", "Si 1.911 3.833 11.825", "Si -3.864 7.684 13.185", "Si -3.864 9.609 14.545", "Si -1.941 5.760 15.905", "Si -1.944 7.685 17.265", "Si -0.315 7.681 7.822", "Si 0.033 9.606 9.107", "Si 1.953 5.758 10.466", "Si 1.911 7.683 11.825", "Si -3.864 11.533 13.185", "Si -3.864 13.458 14.545", "Si -1.940 9.610 15.906", "Si -1.944 11.535 17.266", "Si -0.315 11.531 7.822", "Si -3.817 5.756 9.107", "Si -1.897 1.908 10.466", "Si -1.939 3.833 11.825", "Si 3.835 7.684 13.185", "Si -0.015 1.910 14.545", "Si -1.941 13.459 15.905", "Si -5.794 7.685 17.265", "Si -4.165 7.681 7.822", "Si -3.817 9.606 9.108", "Si -1.897 5.757 10.466", "Si -1.938 7.683 11.825", "Si -0.015 3.834 13.185", "Si -0.015 5.759 14.545", "Si -5.790 9.610 15.906", "Si -5.794 11.535 17.266", "Si -4.164 11.531 7.822", "Si -3.816 13.456 9.108", "Si -1.897 9.607 10.466", "Si -1.938 11.532 11.825", "Si -0.015 7.684 13.185", "Si -0.015 9.609 14.545", "Si 1.909 5.760 15.905", "Si 1.906 7.685 17.265", "H 2.062 7.680 7.618", "H -7.448 7.681 6.449", "H 0.252 3.832 6.449", "H -1.788 3.831 7.618", "H -1.788 7.683 7.619", "H 0.252 7.680 6.449", "H -1.788 11.531 7.619", "H -3.599 3.832 6.449", "H -5.638 7.681 7.619", "H -3.597 7.682 6.449", "H -5.637 11.531 7.620", "H -3.597 11.531 6.449", "Si -3.870 15.385 18.625", "Si -0.023 1.911 19.986", "Si -1.949 13.463 21.348", "Si -5.802 7.689 22.709", "Si -0.028 11.538 24.064", "Si -3.884 5.762 25.424", "Si 1.895 9.616 26.792", "Si -1.964 3.841 28.156", "Si -3.888 15.386 29.506", "Si -0.020 3.837 18.627", "Si -0.023 5.763 19.987", "Si -5.799 9.611 21.346", "Si -5.801 11.536 22.705", "Si -3.878 7.691 24.071", "Si -3.879 9.618 25.433", "Si -1.962 5.759 26.783", "Si -1.958 7.687 28.133", "Si -0.043 3.849 29.522", "Si -0.020 7.686 18.625", "Si -0.023 9.610 19.986", "Si 1.901 5.764 21.348", "Si 1.898 7.688 22.710", "Si -3.877 11.537 24.065", "Si -3.882 13.459 25.426", "Si -1.952 9.622 26.791", "Si -1.957 11.547 28.159", "Si -0.036 7.674 29.491", "Si -0.020 11.536 18.627", "Si -3.873 5.762 19.987", "Si 1.900 9.611 21.346", "Si -1.952 3.838 22.705", "Si -3.878 15.389 24.071", "Si -0.030 1.918 25.430", "Si -1.959 13.463 26.786", "Si -5.814 7.691 28.141", "Si -0.035 11.544 29.526", "Si -3.870 7.686 18.625", "Si -3.873 9.610 19.986", "Si -1.949 5.764 21.347", "Si -1.952 7.689 22.710", "Si -0.028 3.838 24.064", "Si -0.032 5.760 25.427", "Si -5.807 9.622 26.793", "Si -5.809 11.542 28.164", "Si -3.883 7.696 29.486", "Si -3.870 11.536 18.627", "Si -3.872 13.462 19.987", "Si -1.949 9.611 21.346", "Si -1.952 11.536 22.705", "Si -0.028 7.689 24.071", "Si -0.028 9.617 25.429", "Si 1.893 5.757 26.786", "Si 1.893 7.682 28.140", "Si -3.880 11.547 29.526", "Si -0.059 1.913 30.862", "Si -5.780 5.788 32.231", "Si -5.808 7.718 33.599", "Si -0.060 11.543 34.963", "Si -4.146 5.750 36.337", "Si -1.682 1.977 37.943", "Si -0.035 5.777 30.889", "Si -5.827 9.608 32.201", "Si -5.797 11.522 33.561", "Si -3.949 7.735 35.046", "Si -3.701 9.710 36.347", "Si -2.144 5.696 37.539", "Si -0.059 9.586 30.850", "Si 1.893 5.782 32.251", "Si 1.883 7.712 33.626", "Si -3.820 11.520 34.858", "Si -3.924 13.417 36.210", "Si -2.603 7.678 38.770", "Si -3.870 5.795 30.865", "Si 1.851 9.600 32.212", "Si -2.030 3.843 33.533", "Si -0.028 0.000 34.961", "Si 0.000 1.934 36.305", "Si -2.237 13.297 37.835", "Si -3.889 9.603 30.863", "Si -1.962 5.809 32.255", "Si -1.983 7.699 33.698", "Si -0.097 3.748 34.820", "Si -0.135 5.653 36.166", "Si -5.784 10.311 37.467", "Si -3.875 13.477 30.889", "Si -1.968 9.569 32.231", "Si -1.923 11.518 33.522", "Si -0.009 7.771 35.043", "Si -0.025 9.760 36.515", "Si 1.859 5.021 37.356", "Ni -5.854 9.698 39.695", "Ni 0.745 4.260 40.384", "Si -3.813 9.756 38.962", "Si -4.621 11.440 40.755", "Ni -2.936 8.434 42.375", "Ni -4.129 10.684 42.990", "Si -5.242 9.026 41.827", "Si 1.262 3.606 43.587", "Y 0.188 7.546 38.275", "Ni -1.275 9.060 40.289", "Si 2.106 5.851 39.572", "Si 0.791 8.199 41.012", "Ni 2.363 5.212 42.393", "Ni 1.229 7.511 43.112", "Si 0.118 5.842 41.816", "Si -1.035 8.239 43.667", "Ni -2.582 11.596 39.560", "Ni -3.632 13.647 40.527", "Si -0.464 11.019 39.120", "Si -5.162 5.403 40.788", "Ni 0.029 9.854 42.412", "Ni -1.059 12.207 43.022", "Si -2.170 10.654 41.705", "Si -3.315 12.885 43.532", "Ni 2.726 8.088 39.709", "Ni -2.460 2.628 40.273", "Si -6.498 7.534 39.209", "Si -0.087 2.089 40.881", "Ni -5.985 6.839 42.378", "Ni 0.497 1.410 43.095", "Si 3.238 7.461 41.936", "Si -1.835 2.034 43.622", "Ni -3.087 5.274 39.705", "Ni -4.371 7.619 40.251", "Si -1.146 4.099 39.097", "Si -2.041 6.897 40.989", "Ni -0.758 3.631 42.417", "Ni -1.841 5.990 43.095", "Si -2.933 4.332 41.814", "Si -4.053 6.742 43.586", "Ni -1.892 9.742 37.864", "Ni -5.646 9.812 45.110", "Ni 0.876 4.390 45.792", "Si -3.380 9.176 44.556", "Si -4.541 11.441 46.324", "Ni -2.990 8.344 47.835", "Ni -5.658 9.811 50.559", "Ni 0.886 4.412 51.216", "Ni -4.153 10.651 48.509", "Si -3.391 9.127 50.019", "Si -5.255 9.020 47.296", "Si 1.274 3.621 49.041", "Si -4.552 11.446 51.803", "Ni -3.007 8.349 53.259", "Ni -4.162 10.658 53.937", "Si -5.272 9.029 52.725", "Si 1.272 3.640 54.471", "Ni -0.262 6.700 45.116", "Ni -1.425 9.047 45.812", "Si 1.999 6.000 44.595", "Si 0.840 8.344 46.332", "Ni 2.391 5.254 47.831", "Ni -0.268 6.727 50.558", "Ni -1.422 9.034 51.222", "Ni 1.238 7.554 48.509", "Si 1.999 6.042 50.023", "Si 0.126 5.923 47.301", "Si -1.028 8.247 49.051", "Si 0.837 8.365 51.802", "Ni 2.382 5.269 53.259", "Ni 1.227 7.579 53.937", "Si 0.117 5.949 52.725", "Si -1.038 8.259 54.471", "Ni -2.583 11.373 45.097", "Ni -3.718 13.658 45.757", "Si -0.334 10.686 44.571", "Si -1.464 12.989 46.319", "Ni 0.079 9.875 47.834", "Ni -2.581 11.352 50.557", "Ni -3.730 13.654 51.218", "Ni -1.071 12.191 48.506", "Si -0.312 10.665 50.018", "Si -2.190 10.578 47.295", "Si -3.337 12.871 49.043", "Si -1.472 12.985 51.803", "Ni 0.073 9.888 53.259", "Ni -1.082 12.198 53.937", "Si -2.192 10.569 52.725", "Si -3.347 12.879 54.471", "Ni 2.814 8.240 45.118", "Ni -2.211 2.863 45.789", "Si -6.438 7.588 44.577", "Si 0.069 2.179 46.323", "Ni -6.071 6.803 47.826", "Ni 2.813 8.269 50.561", "Ni -2.193 2.872 51.222", "Ni 0.470 1.402 48.503", "Si -6.469 7.587 50.017", "Si 3.211 7.462 47.298", "Si -1.805 2.079 49.049", "Si 0.068 2.207 51.803", "Ni -6.087 6.809 53.259", "Ni 0.458 1.419 53.937", "Si 3.197 7.489 52.725", "Si -1.807 2.100 54.471", "Ni -3.354 5.192 45.111", "Ni -4.472 7.519 45.773", "Si -1.092 4.480 44.592", "Si -2.231 6.817 46.330", "Ni -0.700 3.704 47.829", "Ni -3.350 5.192 50.559", "Ni -4.503 7.494 51.218", "Ni -1.840 6.022 48.508", "Si -1.084 4.499 50.019", "Si -2.957 4.399 47.296", "Si -4.104 6.712 49.045", "Si -2.242 6.827 51.802", "Ni -0.697 3.729 53.259", "Ni -1.852 6.039 53.937", "Si -2.962 4.410 52.725", "Si -4.117 6.719 54.471"]}, "notes_on_the_results": {"warnings": ["Inside NiSi, r²SCAN puts Y 0.37 eV lower in place of Si, so the main value from there isn't counted from its lowest site."]}, "run_times": ["r²SCAN relaxation in our DFT code, 38 runs (271 to 272 atoms): 383 to 1,306 s each on 16 vCPUs (AMD EPYC).", "search of the dopant's sites with the learned potential PET-MAD (271 atoms): 2,400 s on 16 vCPUs (AMD EPYC).", "r²SCAN single point in our DFT code, 8 runs (2 to 271 atoms): 3 to 324 s each on 16 vCPUs (AMD EPYC).", "r²SCAN single point in our DFT code, 13 runs (271 to 542 atoms): 382 to 742 s each on 32 vCPUs (AMD EPYC).", "r²SCAN relaxation in our DFT code (271 atoms): 1,177 s on 32 vCPUs (AMD EPYC).", "run in our DFT code that needed a larger machine (271 atoms): 1,044 s on 60 vCPUs (Intel Xeon).", "r²SCAN single point in our DFT code (271 atoms): 1,015 s on 60 vCPUs (Intel Xeon).", "HSE06 single point in our DFT code, 3 runs (271 atoms): 555 to 1,128 s each on 60 vCPUs (Intel Xeon).", "HSE06 single point in our DFT code, 3 runs (271 atoms): 425 to 474 s each on 32 vCPUs (AMD EPYC).", "r²SCAN relaxation in our DFT code, 3 runs (542 atoms): 796 to 1,090 s each on 60 vCPUs (AMD EPYC, Intel Xeon).", "r²SCAN band edges of a bulk crystal in our DFT code, 2 runs (2 atoms): 5 s each on 16 vCPUs (AMD EPYC).", "HSE06 band edges of a bulk crystal in our DFT code (2 atoms): 7 s on 16 vCPUs (AMD EPYC)."]}